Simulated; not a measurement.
{"formula": "YSn3", "space_group": "Pm-3m", "property": "surface energy and work function", "of": {"face": "(1 0 0)", "termination": "half a plane of Sn, with YSn at 2.35 Å beneath it as cut"}, "method": {"name": "r²SCAN on a slab", "program": "dft", "known_error": "In our r²SCAN tests, work functions were 0.2 eV too low on average and up to 0.7 (37 faces of 16 crystals), and five elements' mean surface energies within 21% of measurement; compounds' are untested."}, "notes": ["The surface stress is rough: in our test on one face of a metal, it went from 0.8 to 1.9 N/m with the mesh and the thickness.", "The cut leaves half of one plane on each side, and a face that ends in a whole plane can have very different values.", "The cut breaks 27.2 Sn–Sn (3.32 Å) and 18.1 Y–Sn (3.32 Å) bonds per nm², for the two new faces together.", "The slab is bare and stoichiometric. A learned potential (PET-OMat) chose its cut and starting positions, from which r²SCAN relaxed it. A reconstruction may have been missed, and no other thickness was tried.", "The values leave out spin–orbit coupling.", "The remaining notes are on the crystal's structure and ground state.", "The measured crystal that matches it was made under high pressure, and may be only metastable at normal pressure.", "A real form can lie above another if it is made at high pressure or temperature. DFT can also misrank two forms, as r²SCAN puts rutile above anatase, and hcp Co above bcc.", "r²SCAN puts grey tin, the reference for Sn, about 0.1 eV per atom too far below white tin, the metal (against the real difference in Mehl et al., arXiv:2010.07168). So a metal's formation energy can be about 0.1 eV too high for each Sn atom, as our fit to measured intermetallics also finds, with a wide scatter. That changes its energy above the hull only where elemental Sn is a competing phase."], "caution": "The crystal's structure or ground state is in some doubt; see the notes after the results.", "structure": {"cell": {"a": 4.696}, "sites": [["Y", "1a", 0, 0, 0], ["Sn", "3c", 0, 0.5, 0.5]], "relaxed_in": "r²SCAN", "starting_structure": "a measured one from the Crystallography Open Database", "slab": {"atoms": 24, "thickness_A": 14.1, "surface_cell": {"a": 4.7, "b": 9.39, "gamma": 90.0}}}, "values": {"surface_energy_J_per_m2": 0.53, "work_function_eV": 4.4, "tensile_surface_stress_averaged_over_directions_N_per_m": 2.0, "outer_atoms_move_out_from_slab_middle_A": {"Sn": -0.05}}, "ground_state": {"method": "r²SCAN", "program": "dft", "energy_above_hull_meV_per_atom": 82, "magnetic_order": "none"}, "notes_on_the_results": {"notes": ["Another cut of this face gives 0.59 J/m², as the mean of its two sides.", "The remaining notes are on the crystal's structure and ground state.", "Another structure of this formula, one built by analogy with a form of YGe₃, in space group Cmcm, lies 77 meV per atom below the crystal."]}, "run_times": {"this_property": ["The learned potential PET-OMat, first guess at the structure, which DFT may not use (4 atoms): 11 s on 4 vCPUs (AMD EPYC).", "The learned potential PET-OMat, screening and relaxations of candidate slabs, 3 runs (at most 112 atoms): from 24 s (1 face) to 64 s (9 faces) on 16 vCPUs, summing to 2.0 min.", "r²SCAN relaxation in a fixed cell (24 atoms, 36 k-points, cell with vacuum, 5 steps): 73 s on 4 vCPUs (Intel Xeon Platinum 8259CL).", "r²SCAN single point, 3 runs: from 12 s (4 atoms, 1,944 k-points) to 97 s (8 atoms, 1,080 k-points) on 4 vCPUs, summing to 2.9 min.", "r²SCAN relaxation in a fixed cell, 5 runs (cell with vacuum): from 13 s (12 atoms, 64 k-points, 6 steps) to 70 s (40 atoms, 24 k-points, 6 steps) on 16 vCPUs (AMD EPYC), summing to 3.8 min.", "r²SCAN single point, 4 runs: from 12 s (4 atoms, 2,016 k-points) to 34 s (12 atoms, 144 k-points, cell with vacuum) on 4 vCPUs (AMD EPYC), summing to 1.8 min.", "r²SCAN single point, 4 runs (cell with vacuum): from 42 s (20 atoms, 108 k-points) to 77 s (40 atoms, 54 k-points) on 16 vCPUs (AMD EPYC), summing to 4.0 min.", "Together these used 3.0 vCPU-hours.", "These runs were for 6 cuts of its faces together."]}}